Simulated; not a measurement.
{"formula": "Ni2Cu3", "space_group": "R-3m", "property": "electric field gradients and quadrupole couplings", "method": {"name": "r²SCAN", "program": "dft", "known_error": "In our tests on 74 crystals, none a known magnet or with a U, 83 quadrupole couplings lay typically 10% from the measured ones, but small ones can be far off, and in four salts with nearly degenerate d orbitals Fe's Mössbauer splittings were mostly 1.6 to 3 times too large."}, "notes": ["The gradients are those of the magnetic state, whose order, uneven filling of the orbitals or slight distortion can give a site a gradient or an asymmetry that the structure's symmetry forbids. An NQR line leaves out the hyperfine field of that order, which would split it."], "caution": "Some of these results are doubtful; see the notes after them.", "values": {"sites": null}, "structure": {"cell": {"a": 2.489, "c": 30.677}, "sites": [["Ni", "6c", 0, 0, 0.3998], ["Cu", "3a", 0, 0, 0], ["Cu", "6c", 0, 0, 0.2006]], "relaxed_in": "r²SCAN", "starting_structure": "a calculated one from the Alexandria database"}, "ground_state": {"method": "r²SCAN", "program": "dft", "energy_above_hull_meV_per_atom": 29, "magnetic_order": "ferromagnetic", "kind_of_order_is_decided_in_this_method": false}, "notes_on_the_results": {"notes": ["The gradients are for atoms at rest. Vzz is the tensor's principal value of largest size, in 10²¹ V/m², and η its asymmetry. C_Q is the size of eQVzz/h, for ⁶³Cu, which has spin 3/2 and Q = −220 mb (Stone, IAEA, INDC(NDS)-0833, 2021). A site's number counts its element's sites in the structure's order. None is given as a value, since a gradient at Cu didn't settle.", "At Cu1, Vzz = −0.52 along c and η = 0, so ⁶³Cu has C_Q = 2.77 MHz and its NQR line at 1.38 MHz. A coarser mesh of k-points changes it by 14%.", "The gradient at Cu2 didn't settle, since its Vzz of about −0.22 changes by 0.07 on a coarser mesh of k-points.", "By Löwdin's projections, Cu1's d orbitals hold 9.78 electrons, and dxy + dx²−y² − (dxz + dyz)/2 − dz² is +0.02, with z along the axis of Vzz. These counts move charge from anions to cations, so they compare only between sites with like neighbours, and to about 0.03 electron. A positive imbalance makes Vzz more positive, but uneven p orbitals, which aren't counted, often outweigh it.", "Vzz at other sites: Ni −4.02.", "At another element's site that isn't called unsure, a coarser mesh of k-points may change the gradient by up to a quarter, or by 0.04 × 10²¹ V/m² where it is small.", "The remaining notes are on the crystal's structure and ground state.", "The magnetic order is undecided, since the lowest states are too close to rank with confidence. DFT often gives a metal weak moments that the real one lacks, so this one's may not be real."]}, "run_times": {"this_property": ["r²SCAN single point with electric field gradients, 2 runs (5 atoms, spin-polarised): 25 s (3,125 k-points) and 68 s (8,575 k-points) on 16 vCPUs (AMD EPYC).", "r²SCAN single point (5 atoms, 1,600 k-points, spin-polarised): 42 s on 4 vCPUs (AMD EPYC).", "Together these used 28 vCPU-minutes."]}}